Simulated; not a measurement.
{"material": "Mg3Ir", "space_group": "P6_3/mmc (194)", "method": "Plane-wave PAW DFT in our DFT code, on a perfect, fully ordered crystal, which may really be disordered, or stable only at another pressure or temperature. The main method, r²SCAN, relaxed it at 0 K within its space group, and searched its primitive cell for a lower electronic or magnetic state. Its Fermi surface is in r²SCAN, PBEsol, LAK (the meta-GGA of Lebeda, Aschebrock and Kümmel), HSE06 and r²SCAN with spin–orbit coupling, all from that structure and any moments, with no further search. Spin–orbit coupling is left out unless it's named. The interpolated bands were cut into sheets at a row of energies, for a thermal mean at 295 K, and Chambers's formula was summed over the electrons' semiclassical orbits on them, without magnetic breakdown. Except in any section on phonons, the scattering isn't calculated. Every state is assumed to have either the same mean free path λ or the same relaxation time, whose size then cancels from the weak-field Hall coefficient. In r²SCAN with spin–orbit coupling the sheets are the program's coarser ones, since the run with the usual ones failed. The Hall tensors for assumed scattering in r²SCAN with spin–orbit coupling, at 295 K, and any bands' parts of them, come instead from further runs, in which our own code summed the weak-field limit of Chambers's formula over the sheets' triangles, with no orbits. Those sheets were cut at the usual accuracy.", "definitions": "The Hall tensor R is that of E = (R B) × J, and is negative for electrons. Its mean is a third of its trace. The Hall density is 1/|eR|, from that mean, and counts the carriers only for a single round pocket. ρλ is the resistivity times an equal path, and its mean is that of the mean conductivity. The Hall mobility is the size of the mean R over the mean resistivity, so in an anisotropic metal it mixes directions. It's left out where the anisotropy is extreme, or puts it above the mobility for every choice of axes. The ballistic conductance is per area of the named plane. x lies along a, y in the plane of a and b, and z at right angles to both.", "tests": "Our tests, as shares of a Hall tensor's largest component (or of 0.5e-10 m³/C, if that is more), for assumed scattering: in the main method, finer meshes and sheets moved about 4,000 metals' tensors at 0 K by a median 0.3%, about one in 100 by over 10%, and the worst by 56%. Our own sum over the triangles stands in for the orbits where the usual sheets failed, where ρλ differs over tenfold between directions, or where the tensors at 0 and 295 K lie very far apart. In PBEsol, VASP with BoltzTraP2 repeated 131 cells of up to 8 atoms within a median 2.5% for equal paths and 5% for equal times, though a tenth were over about 20% off, and the worst 73%. The finer settings moved the mean transverse magnetoresistance at 100 T nm by a median 0.3% of itself and up to 20%, where it's over 0.001%. HSE06's k-mesh is twice as coarse as the others', and neither it nor the phonons' meshes were tested.", "lab_check": "Our Hall coefficients missed their lab check, which was fixed beforehand for equal paths. In 15 nonmagnetic compounds at room temperature, two of them silicides and none an aluminide, the main method's differed from the measured ones by a median 59%, with one sign wrong, and 5 of 14 elements' signs were wrong too. For equal times the compounds' differed by 57%, with no sign wrong. With the phonons' own scattering they differed by 39%, with no sign wrong, in the 14 that gave a value. Most of the measurements are of films or were read off figures, and three doubtful ones were left out. Other studies of three of our worst misses, which we looked for only afterwards, differ from those used by up to tenfold and lie nearer to ours, so these figures may overstate our errors up to twofold.", "series": ["The Ir–Mg system: Hall coefficients", "Crystals in P6_3/mmc with 2+4 Mg and 2 X in the primitive cell: Hall coefficients"], "doubts": ["Some of these results are doubtful; see the notes after them."], "with_the_phonons'_scattering": "Its phonons weren't calculated, so its stability is unchecked too.", "Hall_coefficient_at_295_K_for_assumed_scattering_1e-10_m3_C": {"r²SCAN": {"equal_mean_free_paths": {"field along a": 1.1, "field along c": 1.14, "mean": 1.11}, "equal_relaxation_times": {"field along a": 2.03, "field along c": 4.43, "mean": 2.83}}, "PBEsol": {"equal_mean_free_paths": {"field along a": 1.03, "field along c": 0.753, "mean": 0.939}, "equal_relaxation_times": {"field along a": 2.05, "field along c": 4.11, "mean": 2.74}}, "LAK": {"equal_mean_free_paths": {"field along a": 1.12, "field along c": 1.38, "mean": 1.2}, "equal_relaxation_times": {"field along a": 2.04, "field along c": 4.62, "mean": 2.9}}, "HSE06": {"equal_mean_free_paths": {"field along a": 1.02, "field along c": 0.381, "mean": 0.806}, "equal_relaxation_times": {"field along a": 1.82, "field along c": 3.55, "mean": 2.4}}, "r²SCAN with spin–orbit coupling": {"equal_mean_free_paths": {"field along a": 1.34, "field along c": 1.21, "mean": 1.3}, "equal_relaxation_times": {"field along a": 2.57, "field along c": 5.02, "mean": 3.39}}}, "its_mean_for_equal_paths": {"sign": "All 5 methods with a value have it positive, though they share that assumption.", "range_across_methods_1e-10_m3_C": 0.494, "as_percent_of_their_mean_size": 46.0}, "from_that_mean": {"r²SCAN": {"sign": "as of holes", "Hall_density_1e22_per_cm3": 5.61, "Hall_density_per_atom": 1.03, "Hall_mobility_for_each_nm_of_path_cm2_V_s": 0.726}, "PBEsol": {"sign": "as of holes", "Hall_density_1e22_per_cm3": 6.65, "Hall_density_per_atom": 1.22, "Hall_mobility_for_each_nm_of_path_cm2_V_s": 0.614}, "LAK": {"sign": "as of holes", "Hall_density_1e22_per_cm3": 5.18, "Hall_density_per_atom": 0.953, "Hall_mobility_for_each_nm_of_path_cm2_V_s": 0.784}, "HSE06": {"sign": "as of holes", "Hall_density_1e22_per_cm3": 7.75, "Hall_density_per_atom": 1.43, "Hall_mobility_for_each_nm_of_path_cm2_V_s": 0.54}, "r²SCAN with spin–orbit coupling": {"sign": "as of holes", "Hall_density_1e22_per_cm3": 4.81, "Hall_density_per_atom": 0.885, "Hall_mobility_for_each_nm_of_path_cm2_V_s": 0.784}}, "by_band_in_r²SCAN_for_equal_paths": {"about": "The bands near the Fermi level, upwards in energy, but for those with next to no part. Two that a screw axis sticks together on a face of the zone count as one.", "bands": [{"percent_of_the_conductivity": 18.9, "part_of_the_mean_Hall_coefficient_1e-10_m3_C": 1.18}, {"percent_of_the_conductivity": 74.0, "part_of_the_mean_Hall_coefficient_1e-10_m3_C": 1.33}, {"percent_of_the_conductivity": 7.1, "part_of_the_mean_Hall_coefficient_1e-10_m3_C": -1.4}]}, "magnetoresistance": {"about": "The rise of the resistivity in a field, in % and to no finer than 0.001, for equal paths. It depends only on the field times the path. A mean is over fields and currents along x, y and z. These values have no lab check.", "transverse_mean": {"r²SCAN": {"100 T nm": 1.2, "1000 T nm": 29.0}, "PBEsol": {"100 T nm": 1.1, "1000 T nm": 29.0}, "LAK": {"100 T nm": 1.2, "1000 T nm": 29.0}, "HSE06": {"100 T nm": 1.2, "1000 T nm": 30.0}, "r²SCAN with spin–orbit coupling": {"100 T nm": 1.9, "1000 T nm": 41.0}}, "longitudinal_mean": {"r²SCAN": {"100 T nm": 0.78, "1000 T nm": 14.0}, "PBEsol": {"100 T nm": 0.74, "1000 T nm": 14.0}, "LAK": {"100 T nm": 0.79, "1000 T nm": 14.0}, "HSE06": {"100 T nm": 0.71, "1000 T nm": 14.0}, "r²SCAN with spin–orbit coupling": {"100 T nm": 0.59, "1000 T nm": 11.0}}, "in_r²SCAN_at_100_T_nm": {"field along x": {"current along x": 0.76, "current along y": 1.1, "current along z": 1.4}, "field along y": {"current along x": 1.1, "current along y": 0.79, "current along z": 1.4}, "field along z": {"current along x": 1.0, "current along y": 1.0, "current along z": 0.78}}}, "Fermi_surface": {"r²SCAN": {"rho_lambda_1e-16_ohm_m2": {"along a": 16.5, "along c": 13.4, "mean": 15.3}, "mean_speed_1e5_m_s": 7.58, "ballistic_conductance_1e15_S_m2": {"(0001)": 0.49, "(10-10)": 0.444, "(11-20)": 0.444, "(10-11)": 0.492}}, "PBEsol": {"rho_lambda_1e-16_ohm_m2": {"along a": 16.4, "along c": 13.5, "mean": 15.3}, "mean_speed_1e5_m_s": 7.19, "ballistic_conductance_1e15_S_m2": {"(0001)": 0.488, "(10-10)": 0.445, "(11-20)": 0.446, "(10-11)": 0.492}}, "LAK": {"rho_lambda_1e-16_ohm_m2": {"along a": 16.6, "along c": 13.4, "mean": 15.4}, "mean_speed_1e5_m_s": 7.65, "ballistic_conductance_1e15_S_m2": {"(0001)": 0.488, "(10-10)": 0.443, "(11-20)": 0.442, "(10-11)": 0.49}}, "HSE06": {"rho_lambda_1e-16_ohm_m2": {"along a": 15.9, "along c": 13.2, "mean": 14.9}, "mean_speed_1e5_m_s": 8.7, "ballistic_conductance_1e15_S_m2": {"(0001)": 0.499, "(10-10)": 0.458, "(11-20)": 0.458, "(10-11)": 0.506}}, "r²SCAN with spin–orbit coupling": {"rho_lambda_1e-16_ohm_m2": {"along a": 16.9, "along c": 15.9, "mean": 16.6}, "mean_speed_1e5_m_s": 6.96, "ballistic_conductance_1e15_S_m2": {"(0001)": 0.426, "(10-10)": 0.427, "(11-20)": 0.427, "(10-11)": 0.458}}}, "at_0_K": {"Hall_coefficient_1e-10_m3_C": {"r²SCAN": {"equal_mean_free_paths": {"field along a": 1.12, "field along c": 1.44, "mean": 1.23}, "equal_relaxation_times": {"field along a": 2.03, "field along c": 4.55, "mean": 2.87}}}, "largest_change_of_a_component_with_finer_meshes_and_sheets_in_r²SCAN": {"equal_mean_free_paths": {"1e-10_m3_C": 0.003, "percent_of_the_largest_component": 0.2}, "equal_relaxation_times": {"1e-10_m3_C": 0.002, "percent_of_the_largest_component": 0.0}}}, "copper_calculated_likewise": {"Hall_coefficient_at_295_K_1e-10_m3_C": {"with_the_phonons'_scattering": {"r²SCAN": -0.399, "PBEsol": -0.389, "RPBE": -0.477}, "equal_mean_free_paths": {"r²SCAN": -0.357, "PBEsol": -0.358, "LAK": -0.35, "HSE06": -0.375}, "equal_relaxation_times": {"r²SCAN": -0.452, "PBEsol": -0.453, "LAK": -0.444, "HSE06": -0.472}}, "transverse_magnetoresistance_at_100_T_nm_percent": {"r²SCAN": 0.027, "PBEsol": 0.027, "LAK": 0.027, "HSE06": 0.028}}, "structure_in_r²SCAN": {"conventional_cell": {"lengths_A": [4.55, 4.55, 8.2083], "angles_deg": [90.0, 90.0, 120.0]}, "primitive_vectors_A": [[4.55, 0.0, 0.0], [-2.275, 3.9405, 0.0], [0.0, 0.0, 8.2083]], "fractional_sites": [["Mg", 0.0, 0.0, 0.25], ["Mg", 0.0, 0.0, 0.75], ["Mg", 0.3333, 0.6667, 0.578], ["Mg", 0.6667, 0.3333, 0.078], ["Mg", 0.6667, 0.3333, 0.422], ["Mg", 0.3333, 0.6667, 0.922], ["Ir", 0.3333, 0.6667, 0.25], ["Ir", 0.6667, 0.3333, 0.75]]}, "notes_on_the_results": {"doubts": ["In HSE06 the program warned of a possible lower state, with a gap or unpaired spins, though true metals can get that warning too. None was searched for."]}, "run_times": ["r²SCAN relaxation of the crystal, with a search for lower electronic states, in our DFT code (8 atoms): 135 s on 32 vCPUs (Intel Xeon).", "r²SCAN Fermi sheets at 295 K, with their orbits in a magnetic field, in our DFT code (8 atoms): 181 s on 16 vCPUs (Intel Xeon).", "r²SCAN Fermi sheets at 0 K, with their orbits in a magnetic field, in our DFT code, 2 runs (8 atoms): 41 to 47 s each on 16 vCPUs (AMD EPYC, Intel Xeon).", "PBEsol Fermi sheets at 295 K, with their orbits in a magnetic field, in our DFT code (8 atoms): 161 s on 16 vCPUs (Intel Xeon).", "LAK Fermi sheets at 295 K, with their orbits in a magnetic field, in our DFT code (8 atoms): 304 s on 16 vCPUs (AMD EPYC 9755).", "HSE06 Fermi sheets at 295 K, with their orbits in a magnetic field, in our DFT code (8 atoms): 174 s on 16 vCPUs (Intel Xeon).", "r²SCAN with spin–orbit coupling Fermi sheets at 295 K, with their orbits in a magnetic field, in our DFT code, in which at least one calculation stopped for want of memory: 174 s on 16 vCPUs (Intel Xeon).", "r²SCAN with spin–orbit coupling Fermi sheets at 295 K, with their orbits in a magnetic field, in our DFT code (8 atoms): 51 s on 16 vCPUs (AMD EPYC).", "r²SCAN with spin–orbit coupling Fermi sheets at 295 K, for the sum over their triangles, in our DFT code, 2 runs (8 atoms): 66 to 561 s each on 16 vCPUs (AMD EPYC, Intel Xeon)."]}